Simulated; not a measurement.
{"formula": "Fe2Co4Zn2C", "space_group": "I4/mmm", "property": "relaxed structure and formation energy", "method": {"name": "r²SCAN", "program": "dft", "known_error": "On magnetic metals in our tests, it missed measured formation enthalpies by 0.08 eV per atom and volumes by 2% on average. Its competing phases and elements may have used any of our builds. Put on one zero, their energies agreed within 0.13 meV per atom in nine of ten, but about one magnetic run in fifty ended in another state."}, "notes": ["A learned potential took the relaxation's first steps, and DFT finished it. No distortion of lower symmetry was looked for, except any that an order of spins or orbitals brings, so the crystal may be unstable against one.", "The hull is built from a list of measured and predicted phases of these elements, in the same method. Most of those were relaxed by a learned potential and then loosely by DFT, which in a few left the potential's cell as it was.", "In our tests the cohesive energies of 22 transition metals missed by 0.4 eV per atom on average, and a compound carries its elements' errors in proportion.", "The states at the Fermi level are averaged over about 0.1 eV.", "Our list of phases has no other structure of this formula, so none was compared.", "r²SCAN puts the magnetic metals Cr, Fe and Co too low in energy beside many of their compounds, so one that has been made can seem unstable, most of all where that element is among its competing phases. In our tests, the formation energies of CoSb, Co₂P, Zr₂Co, HfCo₂, FeGe, FeSi and Cr₃Si lay about 0.1 to 0.2 eV per atom above measured ones, but those of Pt's alloys with Cr or Fe (CrPt₃, FePt, FePt₃ and Fe₃Pt) lay about as far below.", "r²SCAN can give a metal moments that are too large, or that the real one lacks, and can choose the wrong order."], "structure": {"cell": {"a": 5.557, "c": 6.417}, "sites": [["Fe", "4e", 0, 0, 0.2956], ["Co", "8h", 0.2443, 0.2443, 0], ["Zn", "4d", 0, 0.5, 0.25], ["C", "2a", 0, 0, 0]], "relaxed_in": "r²SCAN", "before_relaxation": {"source": "a calculated one from the Alexandria database", "space_group": "I4/mmm", "cell": {"a": 5.298, "c": 7.053}, "sites": [["Fe", "4e", 0, 0, 0.2772], ["Co", "8h", 0.253, 0.253, 0], ["Zn", "4d", 0, 0.5, 0.25], ["C", "2a", 0, 0, 0]]}}, "values": {"formation_energy_eV_per_atom": 0.023, "energy_above_hull_meV_per_atom": 147, "cohesive_energy_eV_per_atom": 4.29, "band_gap_eV": 0.0, "states_at_fermi_level_per_eV_per_atom": 0.26, "unenhanced_sommerfeld_coefficient_mJ_per_K2_per_mol_of_atoms": 0.61, "density_g_per_cm3": 8.21, "volume_Å3_per_atom": 11.01, "magnetic_order": "ferromagnetic", "kind_of_order_is_decided_in_this_method": true, "net_moment_μB_per_formula_unit": 10.1, "dimensions_of_bonding": 3, "is_polar": false, "nearest_neighbours_Å": {"Fe–C": 1.9, "Co–C": 1.92, "Co–Zn": 2.54}, "neighbours": {"Fe": "1 C at 1.90 Å, 8 Co (4 at 2.40 and 4 at 2.70 Å), 1 Fe at 2.62 Å and 4 Zn at 2.79 Å", "Co": "1 C at 1.92 Å, 4 Fe (2 at 2.40 and 2 at 2.70 Å), 4 Zn at 2.54 Å and 2 Co at 2.72 Å", "Zn": "8 Co at 2.54 Å and 4 Fe at 2.79 Å", "C": "2 Fe at 1.90 Å and 4 Co at 1.92 Å [CFe₂Co₄ octahedron]"}, "shortest_distances_of_other_pairs_Å": {"Zn–Zn": 3.21}, "lowest_mixture_of_other_formulas": [{"formula": "Fe3Co4", "space_group": "I4/mmm", "share_of_atoms": 0.518, "formation_energy_eV_per_atom": -0.189, "structure_is_from": "Alexandria"}, {"formula": "Co2Zn3", "space_group": "P4_132", "share_of_atoms": 0.37, "formation_energy_eV_per_atom": -0.069, "structure_is_from": "our own calculations"}, {"formula": "C", "share_of_atoms": 0.111}], "energy_above_that_mixture_meV_per_atom": 147}, "notes_on_the_results": {"notes": ["The formation energy is relative to ferromagnetic bcc Fe, ferromagnetic fcc Co (lower in r²SCAN than its usual form), hcp Zn and graphite.", "Its electrons could fill whole bands, but these overlap the next by at least 1.70 eV."]}, "run_times": {"relaxation_and_ground_state": ["The learned potential PET-OMat, first guess at the structure, which DFT may not use (9 atoms): 8 s on 4 vCPUs (AMD EPYC).", "r²SCAN single point, 19 runs: from 7 s (9 atoms, 7×7×7 k-mesh, light settings) to 27 s (9 atoms, 10×10×10 k-mesh, spin-polarised) on 4 vCPUs (AMD EPYC), summing to 5.2 min.", "r²SCAN single point, 10 runs (spin-polarised): from 8 s to 23 s (both of those: 18 atoms, 192 k-points, light settings) on 16 vCPUs (AMD EPYC), summing to 2.5 min.", "r²SCAN relaxation, 6 runs (spin-polarised): from 9 s (9 atoms, 384 k-points, 2 steps) to 34 s (18 atoms, 243 k-points, 7 steps) on 16 vCPUs (AMD EPYC), summing to 2.0 min.", "r²SCAN single point with band energies (9 atoms, 10×10×10 k-mesh, bands at 194 k-points, spin-polarised): 16 s on 16 vCPUs (AMD EPYC).", "Together these used 98 vCPU-minutes."]}}